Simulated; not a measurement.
{"film": "amorphous In–Ga–Zn oxide (In:Ga:Zn = 2:1:1)", "defect": "two H in an oxygen vacancy", "method": "Plane-wave PAW DFT in VASP 6.6.1, with the potentials In_d, Ga_d_GW, Zn, O and H, at 450 eV, in a periodic amorphous cell of about 72 metal atoms, made self-consistent at the one k-point (¼, ¼, ¼). Each run begins with a rough one in PBEsol, which in a charged cell gives a BRMIX warning, as it starts from neutral atoms. Every run is a single point at a structure that r²SCAN relaxed in our DFT code, in a cell that a learned potential had quenched. A defect's structure is a minimum from a search about one site. It needn't be the lowest there, nor its charge the stable one. The cell has one defect for about 100 O, and a uniform background cancels any charge. Its O are matched to the perfect film's by the least movement, which also names any vacant site, and a distance from the defect is from the nearest of that site and its H. r²SCAN and LAK are meta-GGAs, and HSE06 is a screened hybrid. A shift is a core electron's binding energy, as XPS sees it, less its element's mean in the perfect cell. An initial-state shift has no hole, and is that of the depth of r²SCAN's 1s level, for the metals too. A shift with the hole comes from the cost in total energy of taking an electron from one atom's O 1s, In 3d, Ga 2p or Zn 2p shell and out of the cell, while the valence electrons relax, without spin, and the atoms and the other core electrons are held. That cost less the 1s level's depth is set against its mean over eight O, or two atoms of that metal, drawn at random from the perfect cell, and the difference is added to the initial-state shift. A defect's cell is aligned with the perfect one on the levels of the half of the atoms that lie furthest from the defect. The atoms described are any hydroxyl's O, the nearest metal to any H on metal and, where electrons are trapped, the nearby metal or pair of metals whose spheres gain most s electrons in r²SCAN. Beside an H, those must also match the metals that hold the electrons in our DFT code. If that leaves no O or no metal, the most changed one is added, which is that within 4 Å whose 1s level the defect moves most, up or down. In, Ga and Zn count as bonded to O within 2.65, 2.35 and 2.5 Å, and to H within 2.45, 2.2 and 2.25, and H to O within 1.3.", "film's_making": "The film is modelled by 8 cubic, periodic and stoichiometric cells of 171 atoms, with no surface and no hydrogen of their own. A learned potential cooled each from a melt, at 10 K/ps from 1,900 to 700 K, at no pressure. r²SCAN relaxed the cells to zero pressure, though a cube keeps a shear stress of about 1 GPa, and aged them: it put a vacancy (neutral, and +2) or a proton at each O, or a hydride beside each metal atom, relaxed, undid that and relaxed again, and kept any form that was over 0.04 eV lower with no O–O or metal–metal bond. A wider search can still find lower ones. A sputtered or ALD film isn't made so, and its structure may differ.", "known_errors": "An initial-state shift can have the wrong sign beside a defect: in our first 450 or so defects, r²SCAN's hole added 0.4 to 1.0 eV at a hydroxyl, and took 0.3 to 1.0 eV from a metal with trapped electrons, 0.2 ± 0.1 from a hydride's metal and 0.1 ± 0.2 from an O beside a vacancy. Beside a charged defect that was alone, with no free carriers, the shifts would be roughly 0.2 eV higher for each positive charge and lower for each negative one, which can be 100% of them, and that isn't added. The few drawn atoms leave the zero of the shifts with a hole unsure by about 0.04 eV, or 8% of a shift of 0.5 eV. In five defects' cells, a cutoff of 600 eV or four k-points moved r²SCAN's shifts by at most 0.01 eV, or 2% of their mean size. Between gases, such shifts were within about 5% of those of PySCF with all electrons, though each metal had only two or three gases. No larger cell was tried, and no second code has repeated a film.", "lab_check": "Against hydroxyls' measured O 1s shifts in eight crystalline hydroxides and oxyhydroxides, r²SCAN's were 14% (0.16 eV) off on average, mostly too small, which passes our bar of 25%. LAK's and HSE06's were 12% off. In amorphous InGaZnO₄, ZnGa₂O₄ and ZnAl₂O₄, seven separations of O 1s from a metal's line, less the same in that metal's own oxide, were 92% (0.23 eV) off in r²SCAN, which misses that bar, though the sources themselves scatter by 0.1 to 0.3 eV. The shifts of metal–metal bonds in GaSe and InSe had the right sign and were 33% too small, but are too few for a test. No shift at a vacancy or a hydride was checked.", "series": "XPS shifts: pairs of H in oxygen vacancies in amorphous In–Ga–Zn oxide (In:Ga:Zn = 2:1:1)", "cell": {"name": "cell 5, site 77", "atoms_with_no_defect": "In36 Ga18 Zn18 O99", "side_Å": 13.19, "film's_density_g/cm³": 6.1}, "charge": "0", "hydrogen_is": "two H on metals", "metals_about_the_vacant_site_in_the_perfect_film": "In2Zn2", "atoms_within_4_Å_of_the_defect_or_described_below,_by_their_numbers_in_this_cell,_xyz_in_Å": "the vacant site: 0.02 0.02 -0.30; H 170: 0.00 0.00 0.00; H 171: -0.29 -1.25 -2.11; In 26: 0.23 -2.05 -3.73; Zn 68: 1.44 -1.09 0.59; In 24: -0.06 1.45 1.41; In 13: -1.88 -0.53 -0.99; Zn 60: 0.50 0.74 -2.65; O 93: -1.42 0.86 -2.52; O 157: -1.65 -3.23 -2.75; O 111: 1.81 -0.42 -3.37; O 151: 1.73 0.29 2.09; O 124: 1.62 -2.54 -0.58; O 143: -1.13 2.58 -0.08; O 158: -1.57 0.29 2.39; O 96: 0.25 -2.00 2.20; O 119: 1.47 2.20 -1.96; O 130: -2.22 -2.22 0.16; Zn 71: -1.48 -3.86 -0.85; O 107: -0.34 -0.48 -5.19; Zn 57: -1.72 -1.78 2.05; O 84: 3.22 -0.33 -0.43; O 100: 1.93 -3.19 -3.44; Zn 69: -1.99 0.49 -4.40; In 5: 3.02 -1.92 -2.05; O 74: 1.58 2.89 0.72; O 83: -3.29 0.95 -0.23; In 25: 3.05 1.77 -0.46; O 135: -3.94 -1.10 -1.74; Ga 48: 1.19 -0.93 3.43; O 144: -3.00 -1.17 -4.74; In 1: -3.64 -2.59 -3.31; O 165: -0.59 -3.16 -5.40; In 3: 0.35 3.80 -1.05; In 10: -2.66 2.46 -1.68", "atoms": [{"line": "O 1s of atom 157", "is": "the most changed O within 4 Å", "neighbours_(and_how_many_O_each_metal_has)": "Zn at 2.01 Å (4 O), In at 2.17 Å (5 O), In at 2.19 Å (5 O), In at 2.42 Å (5 O)", "from_the_defect_Å": 2.49, "in_the_perfect_film": "Zn at 2.12 Å (4 O), In at 2.20 Å (5 O), In at 2.27 Å (5 O), In at 2.37 Å (6 O)", "moved_from_there_Å": 0.88, "initial-state_shift_in_r²SCAN_eV": 0.1, "of_which_the_change_from_the_perfect_film_eV": -0.41, "shift_with_the_hole_eV": {"r²SCAN": -0.21, "LAK": -0.23, "HSE06": -0.23}}, {"line": "Zn 2p of atom 68", "is": "the nearest metal to an H on metal", "neighbours": "O at 1.87, 2.06, 2.20 and 2.20 Å; H at 1.90 Å; nearest metal Ga at 2.85 Å", "from_the_defect_Å": 1.9, "in_the_perfect_film": "O at 1.88, 1.99, 2.06, 2.23 and 2.27 Å; nearest metal Ga at 2.85 Å", "moved_from_there_Å": 0.06, "initial-state_shift_in_r²SCAN_eV": 0.72, "of_which_the_change_from_the_perfect_film_eV": 0.82, "shift_with_the_hole_eV": {"r²SCAN": 0.54, "LAK": 0.59, "HSE06": 0.55}}, {"line": "In 3d of atom 26", "is": "the nearest metal to an H on metal", "neighbours": "O at 2.07, 2.16, 2.22, 2.31 and 2.42 Å; H at 1.88 Å; nearest metal Zn at 3.01 Å", "from_the_defect_Å": 1.88, "in_the_perfect_film": "O at 2.07, 2.16, 2.18, 2.19 and 2.20 Å; nearest metal Zn at 3.15 Å", "moved_from_there_Å": 0.1, "initial-state_shift_in_r²SCAN_eV": 0.41, "of_which_the_change_from_the_perfect_film_eV": -0.02, "shift_with_the_hole_eV": {"r²SCAN": 0.17, "LAK": 0.17, "HSE06": 0.18}}], "other_atoms_within_4_Å": {"columns": "the atom (and its neighbours), its distance from the defect in Å, its initial-state shift in r²SCAN, and the change in that from the perfect film, in eV", "rows": ["In 24 (5 O and 1 H, was 6 O) 2.02 0.62 0.55", "In 13 (4 O and 2 H, was 6 O) 2.07 0.82 0.77", "Zn 60 (3 O and 1 H, was 4 O) 2.20 1.09 0.90", "O 93 (In2Zn2) 2.43 0.61 0.33", "O 111 (In2GaZn) 2.59 0.16 -0.22", "O 151 (InGaZn2) 2.73 0.68 0.25", "O 124 (InGaZn) 2.76 -0.31 0.07", "O 143 (In4) 2.82 0.07 0.09", "O 158 (In2Zn2) 2.87 0.42 0.20", "O 96 (InGaZn2) 2.99 -0.05 0.13", "O 119 (In3Zn) 3.10 0.40 0.29", "O 130 (In2Zn2) 3.13 0.38 0.29", "Zn 71 (4 O) 3.14 -0.11 -0.15", "O 107 (In2Zn2) 3.18 0.26 -0.05", "Zn 57 (4 O) 3.22 0.06 0.19", "O 84 (In2Zn2) 3.23 0.06 0.17", "O 100 (In3) 3.24 -0.42 0.05", "Zn 69 (4 O) 3.34 0.38 0.20", "In 5 (6 O) 3.37 -0.30 0.12", "O 74 (In3Ga) 3.38 0.63 0.21", "O 83 (In3) 3.43 -0.18 0.26", "In 25 (5 O) 3.50 0.42 0.09", "O 135 (In3Ga) 3.67 0.86 0.24", "Ga 48 (4 O) 3.75 0.09 0.15", "O 144 (In2Zn2) 3.78 0.27 0.08", "In 1 (5 O) 3.81 0.27 -0.15", "O 165 (In2GaZn) 3.82 0.53 -0.24", "In 3 (6 O) 3.87 0.11 -0.02", "In 10 (6 O) 3.87 0.00 0.12"]}, "initial-state_shifts_in_r²SCAN_of_the_cell's_98_O": {"mean_change_from_the_perfect_film_of_the_18_within_4_Å_eV": 0.1, "greatest_eV": {"here": 0.86, "at_the_same_sites_in_the_perfect_film": 0.77}, "number_over_+0.8_eV": {"here": 2, "at_the_same_sites_in_the_perfect_film": 0}}, "mean_seconds_for_one_hole_on_16_vCPUs,_with_the_last_two_starting_from_r²SCAN's_orbitals": {"the start in PBEsol": 309, "r²SCAN": 486, "LAK": 628, "HSE06": 2758}, "run_times": ["r²SCAN ground state, with core levels and field gradients, in VASP, 2 runs (171 to 172 atoms): 641 to 950 s each on 16 vCPUs (AMD EPYC, Intel Xeon).", "single points with a core hole in r²SCAN, then LAK, then HSE06, in VASP, 3 runs (172 atoms): 3,423 to 5,244 s each on 16 vCPUs (AMD EPYC, Intel Xeon).", "LAK ground state, with core levels and field gradients, in VASP (172 atoms): 982 s on 16 vCPUs (AMD EPYC).", "HSE06 ground state, with core levels and field gradients, in VASP (172 atoms): 3,075 s on 16 vCPUs (AMD EPYC)."]}